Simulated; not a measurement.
{"formula": "FrLiWO4", "space_group": "I-4", "property": "effective masses", "method": {"name": "r²SCAN+U without spin–orbit coupling or phonons, as the bare bands' conductivity masses, averaged over each edge's carriers at 300 K", "program": "The DFT code and BoltzTraP2 26.3.1", "known_error": "We have no test on bands as narrow as its holes', whose masses depend strongly on the functional and the U, and whose real carriers often hop as small polarons."}, "notes": ["A carrier's mass is the harmonic mean over directions.", "The distance to the next band is the least at one k-point, among the states within 0.1 eV of the edge.", "The remaining notes are on the crystal's structure and ground state.", "Nearly all the compounds of Fr from which the hull is built are copies of like elements' compounds, so a missing competing phase is likelier than usual.", "In our tests on oxides, the gap in r²SCAN with a U missed measured ones by 0.5 eV on average, and was about as often too wide as too narrow."], "values": {"electron_mass_mₑ": 0.52, "electron_masses_by_direction_mₑ": {"in the ab plane": 0.51, "along c": 0.53}, "electron_density_of_states_mass_mₑ": 0.51, "effective_density_of_conduction_states_at_300_K_per_cm3": 9.2e+18, "conduction_bottom_at": "Γ", "distance_to_the_next_conduction_band_eV": 0.85, "hole_mass_mₑ": 5.3, "hole_masses_by_direction_mₑ": {"in the ab plane": 5.1, "along c": 5.7}, "hole_density_of_states_mass_mₑ": 13, "effective_density_of_valence_states_at_300_K_per_cm3": 1.2e+21, "valence_top_at": "Γ", "distance_to_the_next_valence_band_eV": 0.0}, "structure": {"cell": {"a": 5.974, "c": 8.388}, "sites": [["Fr", "2a", 0, 0, 0], ["Li", "2c", 0, 0.5, 0.25], ["W", "2b", 0, 0, 0.5], ["O", "8g", 0.0438, 0.2391, 0.3776]], "relaxed_in": "r²SCAN+U (U = 3 eV on W)", "starting_structure": "a guess, made by putting other elements into another crystal's structure, with its cell estimated from like compounds, by learned potentials and a fit to DFT's volumes"}, "ground_state": {"method": "r²SCAN+U", "program": "dft", "energy_above_hull_meV_per_atom": 0, "magnetic_order": "none"}, "notes_on_the_results": {"notes": ["Two bands meet at the valence top, to within 5 meV."]}, "run_times": {"this_property": ["r²SCAN+U single point with band energies (7 atoms, 7×7×7 k-mesh, bands at 52 k-points): 25 s on 4 vCPUs (Intel Xeon).", "r²SCAN+U single point with band energies, 4 runs (7 atoms, 7×7×7 k-mesh): from 13 s (bands at 191 k-points) to 25 s (bands at 282 k-points) on 16 vCPUs (Intel Xeon), summing to 76 s.", "BoltzTraP2, band interpolation and Boltzmann transport (7 atoms, 4 bands, 497 irreducible k-points): 7 s on 4 vCPUs (AMD EPYC).", "Together these used 22 vCPU-minutes."]}}